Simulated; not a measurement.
{"formula": "Fe2CoSi", "space_group": "F-43m", "property": "relaxed structure and ground state", "method": {"name": "PBE+D3", "program": "dft", "in_general": "The crystal is relaxed with density functional theory in a plane-wave PAW code, using PBE+D3, with spin. That is PBE, a GGA functional, with the D3(BJ) correction for dispersion forces. DFT starts from a learned potential's guess (PET-MAD or PET-OMat) where that lies near the starting structure, and from the starting structure too where the guess goes far. A few collinear magnetic orders are tried wherever a moment survives, and the relaxation keeps the starting symmetry unless such an order lowers it. All this is at 0 K, for perfectly ordered crystals, without zero-point energy, spin–orbit coupling or a Hubbard U."}, "structure": {"cell": {"a": 5.55}, "sites": [["Fe", "4a", 0, 0, 0], ["Fe", "4c", 0.25, 0.25, 0.25], ["Co", "4b", 0.5, 0.5, 0.5], ["Si", "4d", 0.75, 0.75, 0.75]], "relaxed_in": "PBE+D3", "starting_structure": "a calculated one from the Materials Project", "before_relaxation": {"space_group": "F-43m", "cell": {"a": 5.559}, "sites": [["Fe", "4a", 0, 0, 0], ["Fe", "4c", 0.25, 0.25, 0.25], ["Co", "4b", 0.5, 0.5, 0.5], ["Si", "4d", 0.75, 0.75, 0.75]]}}, "values": {"volume_Å3_per_atom": 10.68, "density_g_per_cm3": 7.72, "formation_energy_eV_per_atom": -0.43, "band_gap_eV": 0.0, "magnetic_order": "ferromagnetic", "net_spin_moment_μB_per_formula_unit": 4.92, "largest_atomic_spin_moment_μB": 2.61}, "notes_on_the_results": {"notes": ["Relaxed Fe₂CoSi: space group F-43m, 4 atoms in the primitive cell, 10.68 Å³ per atom, 7.72 g/cm³", "Neighbours: Fe1 has 4 Fe at 2.40 Å, 4 Si at 2.40 Å and 6 Co at 2.77 Å. Fe2 has 4 Co at 2.40 Å, 4 Fe at 2.40 Å and 6 Si at 2.77 Å. Co has 10 Fe (4 at 2.40 and 6 at 2.77 Å) and 4 Si at 2.40 Å. Si has 10 Fe (4 at 2.40 and 6 at 2.77 Å) and 4 Co at 2.40 Å. The shortest Co–Co distance is 3.92 Å and Si–Si 3.92 Å.", "Formation energy: −0.430 eV per atom, from ferromagnetic bcc Fe (space group Im-3m), ferromagnetic hcp Co (space group P6_3/mmc) and Si (space group Fd-3m).", "Magnetism: ferromagnetic, with a net moment of 4.92 μB per formula unit (μ₀M = 1.343 T). The moments within atomic spheres, whose radii are about 0.4 of each atom's shortest bond and so grow with it, are Fe1 1.36, Fe2 2.61, Co 1.06, Si −0.04 μB.", "This is the lowest state found from 17 collinear starts. On the structure relaxed from parallel spins, rougher runs with fewer k-points give the states these energies in meV per Fe or Co atom, by the share of pairs that are opposed: parallel, 0; 1/4 of Fe1–Fe2 at 2.40 Å and 1/3 of Co–Fe1 at 2.77 Å (0.8 μB on Co), +105; 1/4 of Fe1–Fe2 at 2.40 Å and half of Co–Fe1 at 2.77 Å (0.3 to 1.0 μB on Co), +123. With each relaxed and with the full k-points, the best other state of short period lies 121 meV per Fe or Co atom higher. An order that turns over less often, as with two layers up and two down, or unevenly, as with one spin in four, lies closer to parallel spins, at +105 meV per Fe or Co atom in the rougher runs, but isn't counted as the best other state. The list leaves out further states, from +124 up.", "Band gap (PBE+D3): none, so it is a metal. The density of states at the Fermi level, averaged over about 0.1 eV, is 0.36 per eV per atom. Its spin polarisation is 69%, in favour of the majority spin."]}, "run_times": {"this_calculation": ["The learned potential PET-OMat, first guess at the structure, which DFT may not use (4 atoms): 11 s on 4 vCPUs (AMD EPYC).", "PBE+D3 single point, 11 runs: from 3 s (4 atoms, 9×9×9 k-mesh, light settings) to 48 s (8 atoms, 1,323 k-points, spin-polarised) on 4 vCPUs (AMD EPYC), summing to 2.9 min.", "PBE+D3 relaxation, 2 runs (4 atoms, spin-polarised): 9 s (1,024 k-points, 6 steps) and 14 s (17×17×17 k-mesh, 4 steps) on 4 vCPUs (AMD EPYC).", "PBE+D3 relaxation, 2 runs (8 atoms, 500 k-points, spin-polarised, 5 steps): 6 to 8 s each on 16 vCPUs (AMD EPYC).", "PBE+D3 single point, 10 runs (spin-polarised, light settings): from 5 s (4 atoms, 9×9×9 k-mesh) to 2.0 min (8 atoms, 512 k-points) on 4 vCPUs (AMD EPYC), summing to 7.6 min.", "PBE+D3 single point (16 atoms, 256 k-points, spin-polarised, light settings): 24 s on 16 vCPUs (AMD EPYC).", "PBE+D3 single point with band energies (4 atoms, 17×17×17 k-mesh, bands at 177 k-points, spin-polarised): 24 s on 4 vCPUs (AMD EPYC).", "s-dftd3, D3 dispersion energies at several volumes (4 atoms): 1 s on 4 vCPUs (AMD EPYC).", "Together these used 56 vCPU-minutes."]}}